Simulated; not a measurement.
{"formula": "Li2SrZrCl8", "space_group": "P-1", "property": "Bader charges", "method": {"name": "r²SCAN+rVV10, with Bader's analysis of the density", "program": "our DFT code", "known_error": "In our tests on over 100 crystals, our DFT code's and VASP's mean charges of an element differed by 0.01 e in the median, and by about 0.3 e at most, in perchlorates, where our DFT code's match a calculation with all the electrons."}, "notes": ["Sites are numbered by element in the order of the structure's list, and are given only where an element's atoms differ by 0.05 e or more.", "A Bader charge is not an oxidation state: in a salt it's usually smaller, and in an alloy it also counts how the atoms share the space.", "Our own script averages the atoms' charges, and gives any maximum of the density on a bond between two like atoms of a non-metal or metalloid to those atoms.", "The remaining notes are on the crystal's structure and ground state.", "The gap of a halide in r²SCAN+rVV10 is typically 25 to 35% too narrow, by our tests."], "structure": {"cell": {"a": 6.272, "b": 6.487, "c": 8.269, "alpha": 70.07, "beta": 89.78, "gamma": 80.09}, "sites": [["Li", "2i", 0.4662, 0.3487, 0.1839], ["Sr", "1a", 0, 0, 0], ["Zr", "1b", 0, 0, 0.5], ["Cl", "2i", 0.1294, 0.2225, 0.655], ["Cl", "2i", 0.0982, 0.2611, 0.2158], ["Cl", "2i", 0.3586, 0.7651, 0.5388], ["Cl", "2i", 0.4191, 0.7335, 0.0595]], "relaxed_in": "r²SCAN+rVV10", "starting_structure": "a calculated one from the Alexandria database"}, "values": {"mean_charges_e": {"Li": 0.9, "Sr": 1.65, "Zr": 2.46, "Cl": -0.74}, "charges_of_unlike_sites_e": {"Cl1": -0.67, "Cl2": -0.74, "Cl3": -0.69, "Cl4": -0.86}, "mean_basin_volumes_Å3": {"Li": 3.7, "Sr": 19.4, "Zr": 11.6, "Cl": 33.9}}, "ground_state": {"method": "r²SCAN+rVV10", "program": "our DFT code", "energy_above_hull_meV_per_atom": 63, "magnetic_order": "none"}, "run_times": {"this_property": ["Our DFT code, r²SCAN+rVV10 single point with Bader charges (12 atoms, 144 k-points): 12 s on 16 vCPUs (Intel Xeon)."]}}